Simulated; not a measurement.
{"material": "amorphous SiO₂/largely crystalline HfO₂ with an oxide layer of 75% Ga and 25% Y", "family": "dipole layers between amorphous silica and largely crystalline hafnia", "design": {"dopant": "Ga", "codopant": "Y", "share": 25}, "added_cations_1e14_per_cm2": {"Ga": 5.44, "Y": 1.81}, "method": "Learned potentials made this structure. NEP89 quenched the two films, and PET-MAD relaxed them, and then, with every mass set to 25 u, melted the middle of the stack at 5000 K, held it at 3200 K for 4.5 ps, cooled it to 1400 K in 9 ps and then to 100 K, and relaxed it. r²SCAN at 500 eV (PAW, Γ point, dipole correction) then relaxed it for up to 12 steps, towards 0.12 eV/Å. Atoms tagged 0 stayed where the potentials put them, and those tagged 2 moved as one body. The undoped stacks' and crystalline oxides' values were calculated beforehand in the DFT code, with the same PAW files. A threshold shift is the vacuum step of a blank, which is the same stack with a layer of HfO₂, less this stack's.", "check_against_measurements": "This method missed its check: for six elements, differences between mean shifts were 0.32 V off, where 0.25 was allowed and predicting no change gives 0.44. That supports a large change's direction, and not its size. The other quantities are unchecked. No measured shift was compared for Ga. Measured with Y alone, in other stacks: −0.14 V for 0.1 nm of its oxide, and −0.22 V for 0.7 nm (Zheng et al., IEEE Transactions on Electron Devices, 2022).", "limits": "There is no silicon channel, gate metal or fixed charge, and the layer was put at the interface by hand. The potentials have no explicit long-range electrostatics. PET-MAD's energies favour large dipoles more than r²SCAN's do, so it probably exaggerates differences between layers. The slab's free faces can set its gap. The melt's height is fixed by an assumed volume for each oxide, which the added thickness mostly repeats.", "note": "This is one small glass. Its step scatters from glass to glass by 0.6 to 1.2 V, depending on the layer, so only the mean of many is a prediction. A state's shares are as the DFT code divides it among the atoms, and another division would give other shares.", "zero_of_the_shifts": "The blank only adds HfO₂ to HfO₂, which should shift nothing, yet its vacuum step lies 0.26 ± 0.05 V from that of the stack with no layer, for an unknown cause. So the zero of these shifts is unsure by about that much, and those from the blank were mostly more negative than the measured ones. This layer's mean shift is negative from the blank and positive from the stack with no layer, so the calculation doesn't show which way it moves a threshold.", "threshold_shift_of_all_cells_V": {"mean": -0.03, "standard_error": 0.063, "cells": 128, "mean_from_the_stack_with_no_layer": 0.234}, "r2SCAN": {"vacuum_step_hafnia_less_silica_eV": -1.251, "slab_gap_eV": 3.762, "highest_filled_state_shares": {"O": 0.95, "Si": 0.02, "Hf": 0.01, "Ga": 0.01, "Y": 0.0}, "lowest_empty_state_shares": {"O": 0.45, "Si": 0.0, "Hf": 0.53, "Ga": 0.02, "Y": 0.0}, "threshold_shift_V": -0.269, "largest_force_left_eV_per_angstrom": 0.092, "dopants": {"Ga": {"effective_coordination_number": 4.55, "oxygen_bond_angstrom": 1.913, "share_of_its_oxygens_on_Si": 0.3, "share_of_its_oxygens_on_Hf": 0.7}, "Y": {"effective_coordination_number": 5.12, "oxygen_bond_angstrom": 2.268, "share_of_its_oxygens_on_Si": 0.4, "share_of_its_oxygens_on_Hf": 0.5}}, "Si_O_Si_bridges": 41, "oxygens_on_one_Si": 13, "O_O_bonds": 0}, "structure_from_the_learned_potentials": {"cell_angstrom": [10.5, 10.5, 29.0], "elements": "O Si O Si O O O Si O O Si Si O O Si Si O Si O Si O O O O O O Si O O Si Si O Si O O O O O O O O O Si O Si Si Si Si O O O O O O O O Si Si O O O O Si Si O O Si O O O O Si O O Hf O Hf O O O O O O O Hf Hf O Hf O O O O O O O O O O O Hf O Hf O O O Hf Hf O Hf O Hf O O O O Hf O O O O O Hf Hf Hf O Hf O Hf O O O O O Hf Hf O Hf Hf Hf O Hf O Hf O Ga O O O O Y Ga O O O Ga Ga Ga O O Ga O O O Y", "tags": "10011010111001110001011000111001110010000001100101111000100010110011111012112111111111122212211122222221211122212221212122211111222121122221112211111111111111111111", "positions_angstrom": [[8.557, 1.719, 11.143], [8.084, 5.656, 6.766], [2.458, 1.23, 7.962], [1.232, 1.108, 12.303], [4.155, 6.285, 10.118], [4.621, 7.228, 5.671], [2.596, 3.038, 9.978], [8.967, 0.831, 7.35], [3.709, 7.206, 12.658], [6.046, 8.293, 10.875], [2.902, 3.356, 11.542], [7.81, 8.662, 6.967], [7.625, 8.585, 8.6], [8.339, 6.199, 10.984], [3.132, 6.395, 11.378], [6.309, 8.89, 9.51], [8.011, 5.58, 8.394], [2.859, 3.557, 5.933], [8.404, 7.239, 6.439], [7.758, 6.281, 12.507], [5.014, 1.647, 7.408], [8.627, 5.298, 13.501], [8.387, 10.109, 13.217], [6.356, 9.006, 6.335], [0.539, 3.223, 8.13], [4.599, 8.04, 8.134], [5.791, 2.845, 12.776], [8.856, 3.956, 9.97], [6.186, 6.148, 12.921], [5.016, 5.669, 6.085], [3.93, 6.607, 8.56], [9.605, 9.265, 11.0], [1.224, 7.398, 9.392], [2.731, 4.927, 11.846], [9.648, 1.973, 6.401], [4.716, 5.544, 7.662], [0.82, 0.722, 10.765], [10.43, 6.488, 9.118], [6.643, 5.344, 6.001], [5.637, 10.237, 8.924], [2.336, 6.854, 8.318], [2.965, 3.714, 7.544], [6.07, 1.26, 8.555], [6.907, 3.657, 11.833], [4.992, 6.914, 13.724], [10.417, 3.417, 6.611], [4.815, 8.59, 6.605], [9.282, 8.907, 12.578], [9.85, 0.458, 8.644], [0.074, 8.52, 13.481], [8.175, 7.771, 12.921], [0.175, 1.873, 16.769], [1.809, 7.189, 10.896], [3.967, 4.629, 5.338], [7.546, 1.38, 7.908], [0.984, 8.976, 9.21], [7.688, 2.945, 10.568], [3.644, 0.997, 6.82], [3.87, 9.921, 6.39], [9.304, 4.615, 6.381], [4.361, 2.904, 12.021], [1.226, 3.705, 5.629], [9.019, 5.577, 9.652], [9.148, 5.203, 15.016], [8.76, 9.914, 6.562], [3.258, 1.998, 5.573], [0.012, 10.126, 9.902], [8.745, 10.272, 18.65], [6.345, 2.37, 9.726], [9.313, 6.624, 15.866], [1.086, 9.898, 15.472], [2.073, 2.758, 8.496], [8.575, 2.533, 20.034], [3.269, 9.147, 21.84], [4.666, 0.216, 17.288], [8.459, 8.294, 20.096], [1.517, 8.033, 22.126], [1.518, 8.015, 20.052], [0.408, 8.486, 17.452], [4.846, 2.942, 20.042], [4.325, 6.028, 14.91], [5.22, 7.998, 19.96], [5.49, 3.346, 17.556], [3.544, 9.696, 15.998], [2.503, 0.87, 19.634], [3.704, 3.84, 18.6], [7.16, 7.14, 18.266], [10.268, 0.12, 23.229], [8.516, 4.217, 23.655], [5.015, 4.217, 23.662], [9.944, 6.47, 18.94], [8.519, 1.412, 23.604], [1.519, 9.471, 23.653], [10.454, 1.16, 13.329], [2.469, 4.384, 16.805], [6.186, 9.339, 17.124], [10.266, 9.147, 21.84], [8.516, 9.469, 23.655], [5.016, 6.66, 23.605], [3.268, 5.367, 23.231], [10.264, 1.37, 21.644], [3.269, 0.116, 23.232], [1.514, 6.661, 23.598], [5.939, 0.574, 19.019], [1.513, 1.413, 23.601], [10.26, 8.785, 19.277], [0.378, 4.953, 19.828], [8.246, 1.781, 14.802], [6.767, 0.118, 23.231], [3.27, 3.897, 21.84], [8.515, 2.782, 22.129], [0.667, 0.232, 19.263], [6.763, 3.898, 21.841], [3.269, 1.37, 21.649], [5.018, 9.468, 23.658], [9.625, 1.598, 18.602], [6.762, 6.621, 21.649], [5.663, 1.094, 15.811], [6.764, 9.149, 21.839], [1.578, 2.81, 19.943], [10.267, 6.62, 21.645], [8.516, 8.033, 22.129], [6.766, 5.366, 23.233], [10.036, 0.644, 15.229], [3.131, 7.238, 17.475], [6.676, 2.577, 19.188], [10.156, 4.028, 18.186], [6.724, 2.825, 15.868], [1.52, 4.219, 23.655], [3.268, 6.62, 21.647], [5.02, 1.411, 23.607], [5.294, 8.426, 14.187], [8.518, 6.658, 23.599], [6.935, 9.245, 18.952], [8.469, 5.74, 17.786], [10.268, 3.895, 21.84], [5.017, 8.03, 22.13], [1.519, 2.782, 22.127], [10.268, 5.367, 23.228], [2.193, 5.359, 19.378], [3.328, 7.217, 19.421], [3.186, 9.678, 18.649], [5.016, 2.78, 22.132], [6.766, 1.372, 21.647], [8.224, 1.389, 12.881], [8.007, 4.57, 16.062], [7.893, 2.132, 17.586], [8.928, 9.548, 15.707], [6.329, 1.317, 12.921], [2.678, 9.007, 14.011], [6.316, 6.203, 19.716], [7.378, 4.71, 19.165], [2.38, 0.114, 12.77], [1.698, 7.376, 15.34], [2.178, 8.88, 16.959], [10.368, 8.21, 15.459], [0.736, 3.671, 16.633], [1.745, 2.638, 12.367], [5.834, 3.512, 14.25], [2.863, 6.086, 15.992], [4.651, 5.57, 19.207], [0.01, 4.355, 15.13], [3.322, 1.776, 18.089], [6.803, 9.857, 14.861]]}, "structure_after_r2SCAN": {"cell_angstrom": [10.5, 10.5, 29.0], "elements": "O Si O Si O O O Si O O Si Si O O Si Si O Si O Si O O O O O O Si O O Si Si O Si O O O O O O O O O Si O Si Si Si Si O O O O O O O O Si Si O O O O Si Si O O Si O O O O Si O O Hf O Hf O O O O O O O Hf Hf O Hf O O O O O O O O O O O Hf O Hf O O O Hf Hf O Hf O Hf O O O O Hf O O O O O Hf Hf Hf O Hf O Hf O O O O O Hf Hf O Hf Hf Hf O Hf O Hf O Ga O O O O Y Ga O O O Ga Ga Ga O O Ga O O O Y", "tags": "10011010111001110001011000111001110010000001100101111000100010110011111012112111111111122212211122222221211122212221212122211111222121122221112211111111111111111111", "positions_angstrom": [[8.609, 1.733, 11.062], [8.084, 5.656, 6.766], [2.458, 1.23, 7.962], [1.339, 1.085, 12.201], [4.161, 6.26, 10.106], [4.621, 7.228, 5.671], [2.607, 3.068, 9.966], [8.967, 0.831, 7.35], [3.786, 7.202, 12.602], [6.056, 8.292, 10.873], [2.942, 3.38, 11.524], [7.81, 8.662, 6.967], [7.625, 8.585, 8.6], [8.384, 6.252, 10.929], [3.142, 6.391, 11.362], [6.309, 8.891, 9.508], [8.011, 5.58, 8.394], [2.859, 3.557, 5.933], [8.404, 7.239, 6.439], [7.845, 6.298, 12.453], [5.014, 1.647, 7.408], [8.759, 5.3, 13.382], [8.405, 10.126, 13.124], [6.356, 9.006, 6.335], [0.539, 3.223, 8.13], [4.599, 8.04, 8.134], [5.859, 2.893, 12.7], [8.914, 3.972, 9.935], [6.279, 6.143, 12.848], [5.016, 5.669, 6.085], [3.93, 6.607, 8.56], [9.613, 9.292, 10.951], [1.226, 7.401, 9.387], [2.729, 4.938, 11.859], [9.648, 1.973, 6.401], [4.716, 5.544, 7.662], [0.885, 0.748, 10.672], [10.43, 6.488, 9.118], [6.643, 5.344, 6.001], [5.637, 10.237, 8.924], [2.336, 6.854, 8.318], [2.965, 3.714, 7.544], [6.07, 1.26, 8.555], [6.978, 3.7, 11.765], [5.09, 6.91, 13.637], [10.417, 3.417, 6.611], [4.815, 8.59, 6.605], [9.325, 8.931, 12.524], [9.85, 0.458, 8.644], [0.147, 8.579, 13.382], [8.246, 7.779, 12.921], [0.354, 1.904, 16.636], [1.823, 7.192, 10.886], [3.967, 4.629, 5.338], [7.546, 1.38, 7.908], [0.984, 8.976, 9.21], [7.733, 2.963, 10.508], [3.644, 0.997, 6.82], [3.87, 9.921, 6.39], [9.304, 4.615, 6.381], [4.425, 2.964, 11.956], [1.226, 3.705, 5.629], [9.047, 5.587, 9.623], [9.329, 5.215, 14.876], [8.76, 9.914, 6.562], [3.258, 1.998, 5.573], [0.033, 10.14, 9.874], [8.937, 10.327, 18.486], [6.365, 2.391, 9.703], [9.514, 6.636, 15.719], [1.278, 9.968, 15.327], [2.073, 2.758, 8.496], [8.764, 2.615, 19.874], [3.456, 9.217, 21.665], [4.846, 0.289, 17.149], [8.646, 8.341, 19.929], [1.704, 8.103, 21.951], [1.705, 8.091, 19.883], [0.591, 8.531, 17.287], [5.027, 3.011, 19.87], [4.47, 6.027, 14.836], [5.415, 8.066, 19.791], [5.685, 3.41, 17.396], [3.737, 9.775, 15.847], [2.686, 0.945, 19.467], [3.918, 3.919, 18.412], [7.364, 7.213, 18.072], [10.455, 0.19, 23.054], [8.704, 4.287, 23.48], [5.202, 4.287, 23.487], [10.137, 6.528, 18.768], [8.706, 1.481, 23.428], [1.707, 9.541, 23.477], [10.552, 1.068, 13.198], [2.619, 4.435, 16.667], [6.318, 9.356, 16.998], [10.454, 9.217, 21.664], [8.703, 9.539, 23.479], [5.204, 6.73, 23.43], [3.456, 5.437, 23.056], [10.452, 1.44, 21.469], [3.456, 0.186, 23.056], [1.701, 6.731, 23.422], [6.124, 0.629, 18.866], [1.7, 1.483, 23.426], [10.444, 8.839, 19.105], [0.566, 5.013, 19.653], [8.442, 1.872, 14.652], [6.955, 0.188, 23.056], [3.457, 3.967, 21.665], [8.703, 2.852, 21.954], [0.859, 0.289, 19.093], [6.95, 3.968, 21.666], [3.456, 1.44, 21.474], [5.205, 9.538, 23.483], [9.819, 1.654, 18.47], [6.949, 6.691, 21.474], [5.896, 1.111, 15.69], [6.952, 9.219, 21.664], [1.74, 2.863, 19.772], [10.454, 6.689, 21.469], [8.703, 8.102, 21.953], [6.953, 5.436, 23.058], [10.188, 0.654, 15.113], [3.27, 7.307, 17.31], [6.87, 2.649, 19.03], [10.337, 4.084, 18.02], [6.912, 2.855, 15.726], [1.707, 4.289, 23.479], [3.456, 6.69, 21.472], [5.208, 1.481, 23.432], [5.38, 8.43, 14.077], [8.706, 6.728, 23.423], [7.124, 9.313, 18.801], [8.662, 5.802, 17.62], [10.456, 3.965, 21.664], [5.204, 8.1, 21.955], [1.706, 2.851, 21.952], [10.455, 5.437, 23.053], [2.375, 5.431, 19.219], [3.505, 7.294, 19.245], [3.362, 9.746, 18.494], [5.204, 2.85, 21.956], [6.953, 1.442, 21.472], [8.279, 1.403, 12.793], [8.195, 4.595, 15.926], [8.085, 2.173, 17.447], [9.091, 9.564, 15.598], [6.388, 1.368, 12.836], [2.9, 9.062, 13.874], [6.508, 6.287, 19.513], [7.556, 4.778, 18.991], [2.528, 0.11, 12.589], [1.852, 7.427, 15.152], [2.35, 8.975, 16.8], [10.548, 8.24, 15.321], [0.909, 3.694, 16.473], [1.822, 2.62, 12.361], [5.931, 3.557, 14.171], [2.976, 6.141, 15.852], [4.845, 5.653, 19.007], [0.193, 4.37, 14.962], [3.516, 1.843, 17.93], [6.922, 9.793, 14.789]]}, "run_times": ["melt and quench of 2 cells with the learned potential PET-MAD, 64 runs (164 atoms): 2,656 to 9,174 s each on 4 vCPUs (AMD EPYC, Intel Xeon).", "r²SCAN relaxation, 128 runs (164 atoms): 116 to 869 s each on 16 vCPUs (AMD EPYC, Intel Xeon).", "HSE06 single point, 4 runs (164 atoms): 796 to 1,583 s each on 16 vCPUs (Intel Xeon)."]}